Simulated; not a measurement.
{"molecule": "CuCl(OH)", "what": "How chloro(hydroxo)copper ionises, takes up an electron and breaks into ions, in the gas", "formula": "HClCuO", "ligands": {"OH": "hydroxo"}, "about": "Each species is calculated as one molecule in vacuum, in its lowest form found. Molecules are chosen to fill series, and some have never been made.", "series": ["The ions of MCl(OH), in the gas", "The ions of Cu(OH)X, in the gas", "The ions of CuClX, in the gas", "The ions of CuCl₂₋ₙ(OH)ₙ, in the gas", "Ions by the loss of Cl from MCl(OH), in the gas", "Ions by the loss of X from Cu(OH)X, in the gas", "Ions by the loss of Cl from CuClX, in the gas", "Ions by the loss of OH from MCl(OH), in the gas", "Ions by the loss of OH from Cu(OH)X, in the gas", "Ions by the loss of X from CuClX, in the gas"], "method": {"program": "PySCF 2.15.1, with density fitting. Our own code converges most of its orbitals, by direct minimisation, moves the atoms, and does some of its sums in a faster order.", "structures": "Relaxed in ωB97X-D3(BJ) and def2-TZVP (def2-SVP on C and H past 12 atoms), with core potentials beyond Kr, and with diffuse s and p functions for an anion. Differences of its forces gave the harmonic vibrations. Hirshfeld's charges and spins rest on spherical, spin-restricted Hartree–Fock atoms in their ground configurations, with fractional fillings.", "search": "A neutral's shapes, conformers and spins were searched with the learned potential OrbMol-v2, and then with DFT. Each ion was relaxed in its likely spins, first in def2-SVP, from the neutral's structure, from forms that the potential proposed and, with up to 8 atoms, from stretched and bent ones. It's the lowest form that any start reached, even if its bonds changed. Other isomers weren't searched for, and may lie lower.", "energies": "Differences of single points on those structures, with all electrons and scalar relativity (X2C), in x2c-TZVPPall with diffuse s, p and d functions (on H, x2c-TZVPall with a diffuse s). Each electronic state is the lowest found in ωB97X-D3(BJ), and the other methods start from it. Open shells are unrestricted, and so is a singlet where that was found to lower it. The main method is ωB97M-V, whose VV10 term is added after convergence, and B2GP-PLYP is a double hybrid. Each species has the spin that is lowest in ωB97M-V, unless all three other functionals put another lower. PBE0, and r²SCAN more so, tend to spread a hole or an extra electron too widely, which makes such ions too stable. An anion counts only if it holds its electron, in ωB97M-V and at its own structure, since the energy of one that doesn't depends on the basis.", "CCSD(T)": "On BHandHLYP's determinant of the same state, in x2c-QZVPPall with diffuse s to f functions (on H, x2c-TZVPPall with diffuse s and p). The empty orbitals are cut to the natural ones with fillings over about 10⁻⁴, and MP2 adds the rest. The valence is correlated, with the outer core of groups 1 to 12 and the filled d shell of groups 13 and 14. It isn't extrapolated to a complete basis.", "shared_terms": "Every method's value includes the same spin–orbit shift, from two-component X2C with Boettger's screening, in a split-valence basis, with 30% exact and 70% non-collinear Slater exchange, whose spin part is scaled where a transition metal's spin would otherwise change. In tests that scaling itself lowered a state by up to 0.14 eV (2% of an ionisation energy), and which states had it isn't recorded. The shift can also miss much of a degenerate level's lowering, which matters most in small radicals of heavy metals. Adiabatic values and thresholds are for 0 K, with the same unscaled zero-point energies. Vertical ones have none. An affinity is positive where the anion lies below the neutral.", "neutrals_whose_search_was_refined_in_PBE0-D3(BJ)_in_dft": ["Cu(OH)", "CuCl", "OH"]}, "checks_against_measurements": ["On 24 measured vertical ionisation energies of transition metals' compounds (d⁰ and d¹⁰ halides and oxides, metallocenes and two carbonyls), ωB97M-V is off by a mean of 0.22 eV (2.3%), which passes the limit of 5% that was set beforehand, as do its trends. It had no case like this one, so this counts as unchecked.", "On 23 measured adiabatic ionisation energies of transition metals' compounds (small oxides, carbonyls, Cp compounds and three monofluorides), ωB97M-V is off by a mean of 0.22 eV (2.9%), which passes the limit of 5% that was set beforehand, as do its trends. It had no case like this one, so this counts as unchecked.", "On 36 measured adiabatic electron affinities of transition metals' compounds (mostly oxides and carbonyls, with only two halides), ωB97M-V is off by a mean of 0.20 eV (9.8%), which passes the limit of 12% that was set beforehand, as do its trends. It had no case like this one, so this counts as unchecked.", "On 14 measured vertical detachment energies (two thirds of them of metal halides' closed-shell anions), ωB97M-V is off by a mean of 0.13 eV (2.7%), but that is too few to judge. It gave no value for 1 more. Its mean signed error is -2.0%, and its largest is 0.22 eV. Its differences between related molecules are 17% off, and 5 of the 5 that are clearly not zero have the right sign. The other methods' mean errors are PBE0-D3(BJ) 11.1% on 14, r²SCAN-D4 15.0% on 14, B2GP-PLYP-D3(BJ) 5.4% on 14, CCSD(T) 1.2% on 14.", "On 16 measured thresholds of dissociative ionisation (of halomethanes, three hydrides and three carbonyls), ωB97M-V is off by a mean of 0.25 eV (2.1%), which passes the limit of 3% that was set beforehand, as do its trends. It had no case like this one, so this counts as unchecked.", "Vertical affinities and the other thresholds have no check of their own."], "check_of_the_search": "120 of these molecules, of up to 25 atoms, were drawn at random and calculated again from other starts, with twice the search. Of 63 main-group ones, 59 kept their ionisation energies and adiabatic affinity within 0.05 eV (about 0.5% of an ionisation energy), and in 1 a value changed by over 0.2 eV or only one search found the ion. Of 57 with a transition metal, 54 kept their ionisation energies and adiabatic affinity within 0.05 eV (about 0.5% of an ionisation energy), and in none a value changed by over 0.2 eV or only one search found the ion.", "check_in_a_second_code": "Psi4 1.11 repeated ωB97M-V's single points for 56 small molecules drawn at random, from its own first guess and with no search for the electronic state. Of 99 adiabatic ionisation energies and affinities, 88 agree within 0.02 eV (about 0.2% of an ionisation energy, or 1% of an affinity), and 9 differ by over 0.1 eV. In 8 of those Psi4's total energies are the higher, as they would be if it stopped in a higher state. The median difference is 0.3 meV. ", "doubts": ["Some of these results are doubtful; see the notes after them."], "ionisation": {"vertical_ionisation_energy": {"eV": {"ωB97M-V": 10.78, "PBE0-D3(BJ)": 10.67, "r²SCAN-D4": 10.43, "B2GP-PLYP-D3(BJ)": 10.17, "CCSD(T)": 10.81}, "agreement": "They agree on its sign, and span 0.64 eV (6% of ωB97M-V's).", "of_which_eV": {"spin–orbit": 0.0}}, "adiabatic_ionisation_energy": {"eV": {"ωB97M-V": 10.72, "PBE0-D3(BJ)": 10.6, "r²SCAN-D4": 10.38, "B2GP-PLYP-D3(BJ)": 11.15, "CCSD(T)": 11.1}, "agreement": "They agree on its sign, and span 0.77 eV (7% of ωB97M-V's).", "of_which_eV": {"zero-point": -0.04, "spin–orbit": 0.0}}, "the_ion's_relaxation_from_the_neutral's_structure_in_ωB97M-V_eV": -0.03, "the_orbital_that_is_emptied_in_ωB97M-V": {"percent_on": {"Cl 3p": 75, "Cu 3d": 23}, "rms_radius_Å": 1.4, "without_that_electron_it_is_a": "triplet"}}, "attachment": {"vertical_electron_affinity": {"eV": {"ωB97M-V": 3.24, "PBE0-D3(BJ)": 3.04, "r²SCAN-D4": 2.91, "B2GP-PLYP-D3(BJ)": 4.04, "CCSD(T)": 3.47}, "agreement": "They agree on its sign, and span 1.13 eV (35% of ωB97M-V's).", "of_which_eV": {"spin–orbit": -0.01}}, "adiabatic_electron_affinity": {"eV": {"ωB97M-V": 3.33, "PBE0-D3(BJ)": 3.12, "r²SCAN-D4": 2.96, "B2GP-PLYP-D3(BJ)": 4.1, "CCSD(T)": 3.52}, "agreement": "They agree on its sign, and span 1.14 eV (34% of ωB97M-V's).", "of_which_eV": {"zero-point": 0.01, "spin–orbit": -0.01}}, "anion's_vertical_detachment_energy": {"eV": {"ωB97M-V": 3.53, "PBE0-D3(BJ)": 3.31, "r²SCAN-D4": 3.14, "B2GP-PLYP-D3(BJ)": 4.32, "CCSD(T)": 3.76}, "agreement": "They agree on its sign, and span 1.18 eV (33% of ωB97M-V's).", "of_which_eV": {"spin–orbit": -0.01}}, "the_ion's_relaxation_from_the_neutral's_structure_in_ωB97M-V_eV": -0.09, "the_extra_electron's_orbital_in_the_relaxed_anion_in_ωB97M-V": {"percent_on": {"Cu 3d": 61, "O 2p": 28, "Cl 3p": 10}, "rms_radius_Å": 1.4, "without_that_electron_it_is_a": "doublet"}}, "breaking": {"a_threshold_is": "The least energy that an electron has to bring, for two parts at rest in their lowest forms. An ion can appear later than that, since no barrier or rate of breaking is calculated, and attachment happens only at the molecule's resonances, which aren't calculated either. A negative threshold means that the step gives out energy. To break a bond into neutrals or an ion pair, an electron usually has to excite the molecule first, which can take several eV more than the energy given. Only the breaks that are listed were calculated, and another, such as one within a ligand or the loss of H2 or HX, may need less.", "breaks": [{"parts": [{"species": "Cu(OH)", "name": "hydroxocopper", "spins": {"Cu(OH)": "singlet", "Cu(OH)⁺": "doublet", "Cu(OH)⁻": "doublet"}, "in_ωB97M-V_eV": {"adiabatic ionisation energy": 9.21, "adiabatic electron affinity": 0.89}}, {"species": "Cl", "name": "chlorine atom", "spins": {"Cl": "doublet", "Cl⁺": "triplet", "Cl⁻": "singlet"}, "in_ωB97M-V_eV": {"adiabatic ionisation energy": 12.99, "adiabatic electron affinity": 3.59}}], "thresholds": [{"bond dissociation energy at 0 K": "CuCl(OH) → Cu(OH) + Cl", "eV": {"ωB97M-V": 3.1, "PBE0-D3(BJ)": 3.29, "r²SCAN-D4": 3.65, "B2GP-PLYP-D3(BJ)": 2.35, "CCSD(T)": 2.98}, "agreement": "They agree on its sign, and span 1.30 eV (42% of ωB97M-V's).", "of_which_eV": {"zero-point": -0.04, "spin–orbit": -0.03}}, {"dissociative ionisation": "e⁻ + CuCl(OH) → Cu(OH)⁺ + Cl + 2 e⁻", "eV": {"ωB97M-V": 12.31, "PBE0-D3(BJ)": 12.43, "r²SCAN-D4": 12.78, "B2GP-PLYP-D3(BJ)": 11.79, "CCSD(T)": 12.36}, "agreement": "They agree on its sign, and span 0.99 eV (8% of ωB97M-V's).", "of_which_eV": {"zero-point": -0.07, "spin–orbit": -0.03}, "dissociation_energy_of_CuCl(OH)⁺_into_these_in_ωB97M-V_eV": 1.6}, {"dissociative ionisation": "e⁻ + CuCl(OH) → Cu(OH) + Cl⁺ + 2 e⁻", "eV": {"ωB97M-V": 16.09, "PBE0-D3(BJ)": 16.26, "r²SCAN-D4": 16.68, "B2GP-PLYP-D3(BJ)": 15.24, "CCSD(T)": 15.88}, "agreement": "They agree on its sign, and span 1.44 eV (9% of ωB97M-V's).", "of_which_eV": {"zero-point": -0.04, "spin–orbit": 0.0}, "dissociation_energy_of_CuCl(OH)⁺_into_these_in_ωB97M-V_eV": 5.37}, {"dissociative attachment": "e⁻ + CuCl(OH) → Cu(OH)⁻ + Cl", "eV": {"ωB97M-V": 2.21, "PBE0-D3(BJ)": 2.27, "r²SCAN-D4": 2.48, "B2GP-PLYP-D3(BJ)": 1.41, "CCSD(T)": 2.03}, "agreement": "They agree on its sign, and span 1.07 eV (48% of ωB97M-V's).", "of_which_eV": {"zero-point": -0.06, "spin–orbit": -0.03}, "dissociation_energy_of_CuCl(OH)⁻_into_these_in_ωB97M-V_eV": 5.54}, {"dissociative attachment": "e⁻ + CuCl(OH) → Cu(OH) + Cl⁻", "eV": {"ωB97M-V": -0.48, "PBE0-D3(BJ)": -0.23, "r²SCAN-D4": 0.08, "B2GP-PLYP-D3(BJ)": -1.16, "CCSD(T)": -0.55}, "agreement": "They disagree on its sign, and span 1.24 eV (258% of ωB97M-V's).", "of_which_eV": {"zero-point": -0.04, "spin–orbit": 0.01}, "dissociation_energy_of_CuCl(OH)⁻_into_these_in_ωB97M-V_eV": 2.85}, {"ion pair": "e⁻ + CuCl(OH) → Cu(OH)⁺ + Cl⁻ + e⁻", "eV": {"ωB97M-V": 8.73, "PBE0-D3(BJ)": 8.91, "r²SCAN-D4": 9.21, "B2GP-PLYP-D3(BJ)": 8.28, "CCSD(T)": 8.84}, "agreement": "They agree on its sign, and span 0.93 eV (11% of ωB97M-V's).", "of_which_eV": {"zero-point": -0.07, "spin–orbit": 0.01}}]}, {"parts": [{"species": "CuCl", "name": "copper monochloride", "spins": {"CuCl": "singlet", "CuCl⁺": "doublet", "CuCl⁻": "doublet"}, "in_ωB97M-V_eV": {"adiabatic ionisation energy": 10.04, "adiabatic electron affinity": 1.28}}, {"species": "OH", "name": "hydroxyl radical", "spins": {"OH": "doublet", "OH⁺": "triplet", "OH⁻": "singlet"}, "in_ωB97M-V_eV": {"adiabatic ionisation energy": 12.98, "adiabatic electron affinity": 1.7}}], "thresholds": [{"bond dissociation energy at 0 K": "CuCl(OH) → CuCl + OH", "eV": {"ωB97M-V": 2.46, "PBE0-D3(BJ)": 2.59, "r²SCAN-D4": 3.04, "B2GP-PLYP-D3(BJ)": 1.82, "CCSD(T)": 2.48}, "agreement": "They agree on its sign, and span 1.22 eV (50% of ωB97M-V's).", "of_which_eV": {"zero-point": -0.11, "spin–orbit": 0.01}}, {"dissociative ionisation": "e⁻ + CuCl(OH) → CuCl⁺ + OH + 2 e⁻", "eV": {"ωB97M-V": 12.5, "PBE0-D3(BJ)": 12.54, "r²SCAN-D4": 12.87, "B2GP-PLYP-D3(BJ)": 11.94, "CCSD(T)": 12.61}, "agreement": "They agree on its sign, and span 0.93 eV (7% of ωB97M-V's).", "of_which_eV": {"zero-point": -0.11, "spin–orbit": -0.04}, "dissociation_energy_of_CuCl(OH)⁺_into_these_in_ωB97M-V_eV": 1.78}, {"dissociative ionisation": "e⁻ + CuCl(OH) → CuCl + OH⁺ + 2 e⁻", "eV": {"ωB97M-V": 15.43, "PBE0-D3(BJ)": 15.55, "r²SCAN-D4": 16.03, "B2GP-PLYP-D3(BJ)": 14.75, "CCSD(T)": 15.4}, "agreement": "They agree on its sign, and span 1.28 eV (8% of ωB97M-V's).", "of_which_eV": {"zero-point": -0.15, "spin–orbit": 0.01}, "dissociation_energy_of_CuCl(OH)⁺_into_these_in_ωB97M-V_eV": 4.72}, {"dissociative attachment": "e⁻ + CuCl(OH) → CuCl⁻ + OH", "eV": {"ωB97M-V": 1.18, "PBE0-D3(BJ)": 1.2, "r²SCAN-D4": 1.48, "B2GP-PLYP-D3(BJ)": 0.5, "CCSD(T)": 1.15}, "agreement": "They agree on its sign, and span 0.98 eV (83% of ωB97M-V's).", "of_which_eV": {"zero-point": -0.12, "spin–orbit": 0.01}, "dissociation_energy_of_CuCl(OH)⁻_into_these_in_ωB97M-V_eV": 4.51}, {"dissociative attachment": "e⁻ + CuCl(OH) → CuCl + OH⁻", "eV": {"ωB97M-V": 0.75, "PBE0-D3(BJ)": 1.01, "r²SCAN-D4": 1.43, "B2GP-PLYP-D3(BJ)": 0.08, "CCSD(T)": 0.7}, "agreement": "They agree on its sign, and span 1.35 eV (180% of ωB97M-V's).", "of_which_eV": {"zero-point": -0.1, "spin–orbit": 0.01}, "dissociation_energy_of_CuCl(OH)⁻_into_these_in_ωB97M-V_eV": 4.09}, {"ion pair": "e⁻ + CuCl(OH) → CuCl⁺ + OH⁻ + e⁻", "eV": {"ωB97M-V": 10.79, "PBE0-D3(BJ)": 10.96, "r²SCAN-D4": 11.25, "B2GP-PLYP-D3(BJ)": 10.21, "CCSD(T)": 10.84}, "agreement": "They agree on its sign, and span 1.04 eV (10% of ωB97M-V's).", "of_which_eV": {"zero-point": -0.11, "spin–orbit": -0.04}}]}], "notes": ["In ωB97M-V the lowest dissociative ionisation here is e⁻ + CuCl(OH) → Cu(OH)⁺ + Cl + 2 e⁻, at 12.31 eV. It's the lowest in the other methods too.", "In ωB97M-V the lowest dissociative attachment here is e⁻ + CuCl(OH) → Cu(OH) + Cl⁻, at -0.48 eV. It's the lowest in the other methods too."]}, "structures": [{"species": "CuCl(OH)", "spin": "doublet", "⟨S²⟩_in_ωB97M-V": 0.76, "starts_relaxed": {"by the learned potential": 24, "by DFT": 5}, "in_ωB97X-D3(BJ)": {"parts": [{"part": "Cu", "count": 1, "Hirshfeld_charge_e": 0.57, "Hirshfeld_spin": 0.55}, {"part": "Cl", "count": 1, "distances_Å": {"Cu–Cl": 2.064}, "Hirshfeld_charge_e": -0.35, "Hirshfeld_spin": 0.12}, {"part": "OH", "count": 1, "distances_Å": {"Cu–O": 1.745}, "Hirshfeld_charge_e": -0.22, "Hirshfeld_spin": 0.33}], "angles_degrees": {"Cl–Cu–O": [178]}, "zero_point_energy_eV": 0.365, "harmonic_wavenumbers_cm⁻¹": "71 150 411 673 713 3864", "atoms_Å": "Cu 0.000 0.000 0.000; Cl -0.206 -0.182 -2.045; O 0.166 0.089 1.735; H 0.298 0.952 2.144"}}, {"species": "CuCl(OH)⁺", "spin": "triplet", "⟨S²⟩_in_ωB97M-V": 2.01, "spins_relaxed": ["singlet", "triplet", "quintet"], "electronic_energies_of_other_low_spins_over_this_one_eV": {"singlet": {"ωB97M-V": 0.08, "PBE0-D3(BJ)": 0.11, "r²SCAN-D4": 0.2, "B2GP-PLYP-D3(BJ)": -1.0, "note": "This is a mixture of spins (⟨S²⟩ is 1.01 in ωB97M-V), so the pure singlet's gap may differ much. It's probably about twice as large."}}, "starts_relaxed": {"by the learned potential": 54, "by DFT": 11}, "in_ωB97X-D3(BJ)": {"parts": [{"part": "Cu", "count": 1, "Hirshfeld_charge_e": 0.68, "Hirshfeld_spin": 0.43}, {"part": "Cl", "count": 1, "distances_Å": {"Cu–Cl": 2.076}, "Hirshfeld_charge_e": 0.15, "Hirshfeld_spin": 0.74}, {"part": "OH", "count": 1, "distances_Å": {"Cu–O": 1.821}, "Hirshfeld_charge_e": 0.16, "Hirshfeld_spin": 0.83}], "angles_degrees": {"Cl–Cu–O": [173]}, "zero_point_energy_eV": 0.321, "harmonic_wavenumbers_cm⁻¹": "73 125 331 420 531 3696", "atoms_Å": "Cu 0.000 0.000 0.000; Cl -0.332 -0.144 -2.044; O 0.178 0.302 1.786; H -0.130 1.065 2.316"}}, {"species": "CuCl(OH)⁻", "spin": "singlet", "starts_relaxed": {"by the learned potential": 22, "by DFT": 5}, "in_ωB97X-D3(BJ)": {"parts": [{"part": "Cu", "count": 1, "Hirshfeld_charge_e": 0.1}, {"part": "Cl", "count": 1, "distances_Å": {"Cu–Cl": 2.15}, "Hirshfeld_charge_e": -0.57}, {"part": "OH", "count": 1, "distances_Å": {"Cu–O": 1.844}, "Hirshfeld_charge_e": -0.53}], "angles_degrees": {"Cl–Cu–O": [178]}, "zero_point_energy_eV": 0.354, "harmonic_wavenumbers_cm⁻¹": "138 142 322 554 680 3878", "atoms_Å": "Cu 0.000 0.000 0.000; Cl -0.056 -0.198 -2.140; O -0.001 0.123 1.840; H 0.660 0.760 2.121"}}], "notes_on_the_results": {"doubts": ["ωB97M-V is 0.38 eV from CCSD(T) for the adiabatic ionisation energy, so the main value is unsure.", "The double hybrid lies 0.85 eV outside the other functionals' range for e⁻ + CuCl(OH) → Cu(OH) + Cl⁺ + 2 e⁻ (and over 0.6 eV for the adiabatic electron affinity, the anion's vertical detachment energy, the vertical electron affinity and 7 more thresholds). Either side may be wrong, as where one determinant describes a species badly.", "The methods disagree on the spin of CuCl(OH)⁺: the singlet is lower in B2GP-PLYP-D3(BJ), by up to 1.00 eV. The relaxed CuCl(OH)⁺ is taken as the triplet in every method.", "In B2GP-PLYP-D3(BJ), CuCl(OH)⁺ slid away from the electronic state that it started in.", "In B2GP-PLYP-D3(BJ) and CCSD(T) the adiabatic ionisation energy is above the vertical one, by up to 1.03 eV in electronic energy, which a method's own lowest structures and states couldn't give. These are single points on ωB97X-D3(BJ)'s, so at least one of the two values is poor there."]}, "run_times": ["search over shapes, conformers and spins, with the learned potential OrbMol-v2 (4 atoms): 16 s on 4 vCPUs (AMD EPYC).", "ωB97X-D3(BJ) relaxations of a neutral species, with its vibrations, and its single points in four functionals and with spin–orbit coupling, and its ions at that structure, its Hartree–Fock orbitals and its dipole in small fields, in PySCF, 5 runs (1 to 4 atoms): 20 to 460 s each on 4 vCPUs (AMD EPYC, Intel Xeon).", "CCSD(T) in a quadruple-zeta basis, in PySCF, 6 runs (4 atoms): 62 to 341 s each on 16 vCPUs (AMD EPYC).", "search over the ions' shapes, conformers and spins, with the learned potential OrbMol-v2, 2 runs (3 to 4 atoms): 17 to 30 s each on 4 vCPUs (AMD EPYC).", "ωB97X-D3(BJ) relaxations of a cation, with its vibrations, and its single points in four functionals and with spin–orbit coupling, in PySCF, 5 runs (1 to 4 atoms): 14 to 563 s each on 4 vCPUs (AMD EPYC, Intel Xeon).", "ωB97X-D3(BJ) relaxations of an anion, with its vibrations, and its single points in four functionals and with spin–orbit coupling, in PySCF, 5 runs (1 to 4 atoms): 13 to 209 s each on 4 vCPUs (AMD EPYC, Intel Xeon).", "CCSD(T) in a quadruple-zeta basis, in PySCF, 6 runs (2 to 3 atoms): 75 to 174 s each on 8 vCPUs (AMD EPYC, Intel Xeon).", "CCSD(T) in a quadruple-zeta basis, in PySCF, 6 runs (1 to 2 atoms): 6 to 10 s each on 4 vCPUs (AMD EPYC)."]}